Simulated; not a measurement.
{"formula": "AuF", "space_group": "I4_1/amd", "property": "spin–orbit splittings at the band edges", "method": {"name": "r²SCAN with spin–orbit coupling", "program": "dft", "known_error": "In our tests on 11 semiconductors with no atom heavier than tellurium, r²SCAN's split-off energies were typically 5% under the measured ones (in Carrier and Wei, arXiv:cond-mat/0403409), while its gaps are usually too narrow, and its spin splittings have had only one test against measurement (Sakano et al., arXiv:1205.3005)."}, "notes": ["The bands, and so the gap, were made self-consistent with spin–orbit coupling, with no atom moved.", "The crystal has an inversion, which with time reversal keeps every level twofold, so no band's spins are split.", "The remaining notes are on the crystal's structure and ground state.", "With spin–orbit coupling a gap in r²SCAN is usually too narrow, so it needn't be nearer the real one than the gap without."], "caution": "The crystal's structure or ground state is in some doubt; see the notes after the results.", "structure": {"origin_choice": 2, "cell": {"a": 6.539, "c": 7.237}, "sites": [["Au", "8c", 0, 0, 0], ["F", "8e", 0, 0.25, 0.1745]], "relaxed_in": "r²SCAN", "starting_structure": "a calculated one from the Open Quantum Materials Database"}, "values": {"r²SCAN_gap_without_the_coupling_eV": 0.76, "r²SCAN_gap_with_the_coupling_eV": 0.57, "valence_top_at": "Γ", "conduction_bottom_at": "Γ", "valence_spin_splitting_meV": 0, "valence_spin_splitting_coefficient_α_eV_Å": 0, "conduction_spin_splitting_meV": 0, "conduction_spin_splitting_coefficient_α_eV_Å": 0}, "ground_state": {"method": "r²SCAN", "program": "dft", "energy_above_hull_meV_per_atom": 164, "magnetic_order": "none"}, "notes_on_the_results": {"notes": ["Without the coupling, the valence edge at Γ has three levels within 4.6 meV. With it, the second pair of levels there lies 102 meV lower than the first, and the third 443 meV lower. The closest fit to one threefold level has a split-off energy of 392 meV. That doesn't count as a value, since the fit misses one of the levels by 49 meV.", "Without the coupling, the conduction edge isn't a threefold level that lies clear of the other bands, so it gets no split-off energy.", "The remaining notes are on the crystal's structure and ground state.", "Another structure of this formula, one from OQMD in space group Pnma, lies 134 meV per atom below the crystal.", "In our tests on compounds of Rh, Ir, Pd, Pt or Au with oxygen or a halogen, so narrow a gap in r²SCAN was typically 45 to 65% narrower than HSE06's, which may itself be too wide."]}, "run_times": {"this_property": ["r²SCAN+SOC single point with band energies (8 atoms, 5×5×5 k-mesh, with a search for the band edges over many further k-points): 14 s on 16 vCPUs (AMD EPYC)."]}}